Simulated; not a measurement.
{"formula": "HfSb2", "space_group": "P4/nmm", "property": "Mössbauer parameters", "of": {"nucleus": "121Sb"}, "method": {"name": "r²SCAN", "program": "dft", "known_error": "In our tests its isomer shifts missed 16 measured ones by 0.5 mm/s on average, and its quadrupole couplings missed 83 measured ones of various elements, three of them Sb's, by 10% in the median."}, "notes": ["The parameters are for atoms at rest. Velocities are for the γ ray of 37.13 keV. The coupling is eQVzz, for the ground level's tabulated quadrupole moment Q of −543 mb (Stone, IAEA, INDC(NDS)-0833, 2021). A site's number counts its element's sites in the structure's order.", "The isomer shift is against InSb, from the density at the nucleus by a straight line that is fitted to the measured shifts of 16 sites. In our tests that line put InSb itself at +0.47 mm/s, and not at zero. How well it ranks similar crystals hasn't been tested.", "Spin–orbit coupling is left out, which can move the gradients at and beside Hf and Sb. In our tests it moved some heavy elements' by next to nothing, and Bi's in Bi₂Se₃ by over half.", "The remaining notes are on the crystal's structure and ground state.", "A real form can lie above another if it is made at high pressure or temperature. DFT can also misrank two forms, as r²SCAN puts rutile above anatase, and hcp Co above bcc."], "values": {"sites": {"Sb1": {"isomer_shift_mm_per_s": -0.71, "quadrupole_coupling_mm_per_s": 11.8, "Vzz_1e21_V_per_m2": -26.9, "asymmetry": 0, "Vzz_axis": "along c"}, "Sb2": {"isomer_shift_mm_per_s": 0.45, "quadrupole_coupling_mm_per_s": 1.12, "Vzz_1e21_V_per_m2": -2.56, "asymmetry": 0, "Vzz_axis": "along c (towards a neighbouring Hf)"}}, "mean_isomer_shift_mm_per_s": -0.13}, "structure": {"origin_choice": 2, "cell": {"a": 4.122, "c": 8.552}, "sites": [["Hf", "2c", 0.25, 0.25, 0.2654], ["Sb", "2a", 0.75, 0.25, 0], ["Sb", "2c", 0.25, 0.25, 0.6167]], "relaxed_in": "r²SCAN", "starting_structure": "a calculated one from the Materials Project"}, "ground_state": {"method": "r²SCAN", "program": "dft", "energy_above_hull_meV_per_atom": 69, "magnetic_order": "none"}, "notes_on_the_results": {"notes": ["By Löwdin's projections, Sb1's valence shell holds 1.60 s and 3.37 p electrons, of which the p orbital along the axis of Vzz holds 1.33 electrons, and the two across it 1.02 each on average; Sb2's valence shell holds 1.62 s and 3.59 p electrons, of which the p orbital along the axis of Vzz holds 1.20 electrons, and the two across it 1.19 each on average. These counts move charge from anions to cations, so they compare only between sites with like neighbours, and to about 0.03 electron. In our tests such counts followed large changes of a gradient, but not always those of about 10%. In a few test crystals an s electron was worth about −19 mm/s of shift, and a p electron +1.", "The remaining notes are on the crystal's structure and ground state.", "The crystal lies 69 meV per atom above another structure of this formula, a measured one (COD 1540270) in space group Pnnm."]}, "run_times": {"this_property": ["r²SCAN single point with electric field gradients (6 atoms, 2,700 k-points): 12 s on 16 vCPUs (AMD EPYC).", "r²SCAN single point with electric field gradients (6 atoms, 1,210 k-points): 22 s on 4 vCPUs (AMD EPYC).", "r²SCAN single point (6 atoms, 576 k-points): 11 s on 4 vCPUs (AMD EPYC).", "Together these used 5.4 vCPU-minutes."]}}